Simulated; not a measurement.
{"material": "amorphous SiO₂/largely crystalline HfO₂ with an oxide layer of 50% Ag and 50% Sn", "family": "dipole layers between amorphous silica and largely crystalline hafnia", "design": {"dopant": "Ag", "codopant": "Sn", "share": 50}, "added_cations_1e14_per_cm2": {"Ag": 3.63, "Sn": 3.63}, "method": "Learned potentials made this structure. NEP89 quenched the two films, and PET-MAD relaxed them, and then, with every mass set to 25 u, melted the middle of the stack at 5000 K, held it at 3200 K for 4.5 ps, cooled it to 1400 K in 9 ps and then to 100 K, and relaxed it. r²SCAN at 500 eV (PAW, Γ point, dipole correction) then relaxed it for up to 12 steps, towards 0.12 eV/Å. Atoms tagged 0 stayed where the potentials put them, and those tagged 2 moved as one body. The undoped stacks' and crystalline oxides' values were calculated beforehand in the DFT code, with the same PAW files. A threshold shift is the vacuum step of a blank, which is the same stack with a layer of HfO₂, less this stack's.", "check_against_measurements": "This method missed its check: for six elements, differences between mean shifts were 0.32 V off, where 0.25 was allowed and predicting no change gives 0.44. That supports a large change's direction, and not its size. The other quantities are unchecked. No measured shift was compared for Ag. No measured shift was compared for Sn.", "limits": "There is no silicon channel, gate metal or fixed charge, and the layer was put at the interface by hand. The potentials have no explicit long-range electrostatics. PET-MAD's energies favour large dipoles more than r²SCAN's do, so it probably exaggerates differences between layers. The slab's free faces can set its gap. The melt's height is fixed by an assumed volume for each oxide, which the added thickness mostly repeats.", "note": "This is one small glass. Its step scatters from glass to glass by 0.6 to 1.2 V, depending on the layer, so only the mean of many is a prediction. A state's shares are as the DFT code divides it among the atoms, and another division would give other shares.", "zero_of_the_shifts": "The blank only adds HfO₂ to HfO₂, which should shift nothing, yet its vacuum step lies 0.26 ± 0.05 V from that of the stack with no layer, for an unknown cause. So the zero of these shifts is unsure by about that much, and those from the blank were mostly more negative than the measured ones.", "threshold_shift_of_all_cells_V": {"mean": -0.548, "standard_error": 0.089, "cells": 108, "mean_from_the_stack_with_no_layer": -0.274}, "r2SCAN": {"vacuum_step_hafnia_less_silica_eV": 0.376, "slab_gap_eV": 2.156, "highest_filled_state_shares": {"O": 0.95, "Si": 0.0, "Hf": 0.05, "Ag": 0.0, "Sn": 0.0}, "lowest_empty_state_shares": {"O": 0.49, "Si": 0.05, "Hf": 0.05, "Ag": 0.35, "Sn": 0.06}, "threshold_shift_V": -1.838, "largest_force_left_eV_per_angstrom": 0.066, "dopants": {"Ag": {"effective_coordination_number": 3.34, "oxygen_bond_angstrom": 2.343, "share_of_its_oxygens_on_Si": 0.6, "share_of_its_oxygens_on_Hf": 0.53}, "Sn": {"effective_coordination_number": 5.16, "oxygen_bond_angstrom": 2.04, "share_of_its_oxygens_on_Si": 0.22, "share_of_its_oxygens_on_Hf": 0.78}}, "Si_O_Si_bridges": 45, "oxygens_on_one_Si": 6, "O_O_bonds": 0}, "structure_from_the_learned_potentials": {"cell_angstrom": [10.5, 10.5, 29.0], "elements": "O Si O O O O O O O O O O O Si Si Si O O Si Si O O O O Si Si O Si Si O Si O Si O O O O Si O Si Si O O O Si O O O O O Si O O O O O O O Si O Si O Si O O Si Si Si Si O O O Hf O O Hf Hf O O O O O O O O O O O O Hf O O O Hf O Hf O O O O O O Hf O Hf O O Hf Hf Hf O O Hf O O O Hf Hf O O O O Hf O Hf Hf O Hf O Hf O Hf O O Hf Hf O O O Hf O O O Hf Ag O O Sn O O Sn O Ag Ag O O O Sn Sn Ag O O", "tags": "011001110001000011001101111100011001001110000010100101100001111000110011111211222221112122211112112122211122112122221122112121221122211222111212111111111111111111", "positions_angstrom": [[9.02, 7.674, 6.157], [7.092, 8.368, 13.485], [3.062, 7.797, 10.804], [6.569, 7.898, 8.766], [5.704, 0.952, 7.808], [2.413, 9.025, 12.982], [7.18, 6.926, 12.701], [2.672, 1.714, 9.881], [7.184, 9.766, 6.219], [5.627, 4.313, 5.591], [6.888, 3.154, 7.475], [0.277, 3.695, 12.444], [9.786, 10.264, 6.116], [10.114, 6.482, 6.495], [3.222, 9.884, 6.437], [6.782, 3.162, 5.847], [8.465, 8.007, 10.591], [0.647, 7.956, 15.449], [4.653, 4.762, 6.856], [9.652, 3.538, 6.131], [5.719, 6.198, 10.549], [0.266, 0.019, 14.215], [3.261, 10.345, 7.989], [5.878, 2.821, 9.828], [5.988, 5.884, 12.148], [1.934, 6.929, 10.012], [1.74, 9.908, 10.295], [9.882, 7.619, 11.237], [9.175, 4.836, 8.753], [6.327, 1.685, 5.356], [5.993, 0.391, 6.284], [7.267, 10.265, 10.123], [2.787, 9.277, 11.465], [0.166, 2.249, 5.99], [3.303, 5.57, 6.432], [10.358, 8.639, 12.365], [5.41, 5.811, 7.822], [2.508, 6.942, 6.849], [3.885, 0.012, 11.46], [5.844, 2.898, 11.443], [7.715, 8.86, 9.426], [2.224, 7.022, 8.441], [3.272, 8.268, 6.356], [9.987, 6.098, 8.087], [8.67, 9.215, 6.647], [1.891, 0.118, 5.815], [0.472, 7.614, 10.089], [4.352, 3.371, 7.693], [6.793, 1.689, 11.959], [10.084, 5.055, 5.684], [0.534, 0.724, 6.519], [9.863, 4.277, 10.106], [1.067, 7.062, 6.137], [1.963, 1.625, 12.502], [6.419, 4.277, 12.086], [8.748, 9.251, 8.269], [8.274, 3.358, 5.275], [9.363, 3.619, 7.714], [5.638, 2.512, 8.281], [4.309, 2.624, 11.862], [7.35, 0.215, 11.681], [9.911, 6.131, 11.946], [0.269, 4.847, 11.339], [4.597, 10.316, 5.716], [0.81, 0.624, 8.148], [6.348, 6.304, 9.022], [3.189, 1.518, 11.472], [9.687, 9.765, 13.294], [2.168, 0.381, 9.038], [7.698, 5.417, 9.017], [6.588, 9.559, 12.5], [1.674, 5.452, 10.718], [1.848, 4.93, 19.67], [5.374, 1.301, 19.118], [7.105, 9.026, 19.993], [1.947, 0.781, 23.292], [1.685, 9.893, 19.582], [3.785, 5.711, 16.418], [3.696, 7.18, 23.724], [3.696, 9.987, 23.664], [7.194, 9.989, 23.672], [7.198, 1.93, 23.723], [3.696, 4.738, 23.67], [4.632, 2.657, 17.031], [5.766, 7.204, 17.333], [3.334, 6.202, 18.938], [8.936, 4.784, 21.716], [3.582, 8.099, 15.614], [8.945, 7.506, 21.908], [8.945, 0.784, 23.294], [5.445, 10.032, 21.711], [6.055, 4.551, 18.149], [3.645, 8.97, 19.998], [0.637, 2.38, 13.979], [0.123, 8.551, 19.98], [1.946, 6.032, 23.297], [7.484, 2.901, 20.009], [8.932, 0.285, 12.201], [8.935, 10.033, 21.71], [9.744, 9.684, 17.332], [7.194, 4.74, 23.678], [5.445, 4.784, 21.715], [5.447, 0.783, 23.296], [8.595, 7.562, 18.206], [7.544, 5.918, 17.417], [10.404, 0.578, 19.784], [3.696, 1.928, 23.722], [0.197, 3.369, 22.196], [6.614, 2.562, 18.202], [9.098, 0.963, 16.55], [1.944, 4.78, 21.714], [8.593, 4.077, 17.886], [3.698, 8.618, 22.193], [1.947, 2.253, 21.905], [5.446, 7.505, 21.911], [1.944, 10.029, 21.709], [10.492, 7.627, 17.343], [9.373, 2.323, 19.496], [0.194, 9.988, 23.662], [0.197, 7.18, 23.722], [1.869, 8.596, 17.922], [7.18, 1.602, 16.399], [0.197, 8.617, 22.192], [10.227, 2.241, 17.506], [7.196, 3.374, 22.199], [8.962, 9.535, 19.326], [7.198, 7.182, 23.725], [3.697, 3.369, 22.196], [0.286, 3.588, 20.07], [5.387, 9.952, 19.621], [0.198, 1.929, 23.721], [8.945, 6.034, 23.3], [5.448, 2.256, 21.91], [8.152, 0.852, 18.532], [3.759, 7.686, 17.649], [5.447, 6.033, 23.3], [8.946, 2.257, 21.908], [0.195, 4.738, 23.667], [6.88, 5.572, 15.522], [0.121, 4.291, 17.07], [4.608, 9.732, 17.65], [1.946, 7.503, 21.907], [2.003, 3.935, 17.834], [7.196, 8.622, 22.196], [7.892, 3.725, 14.901], [9.523, 5.972, 16.345], [0.577, 5.939, 18.347], [3.602, 0.984, 17.217], [6.128, 8.291, 14.744], [3.518, 3.766, 19.909], [5.128, 6.585, 15.218], [2.57, 0.545, 15.559], [10.499, 1.584, 10.862], [6.321, 10.084, 16.059], [4.827, 6.073, 13.252], [8.513, 8.956, 14.087], [0.925, 3.754, 15.276], [2.042, 9.218, 14.905], [4.036, 4.403, 17.963], [9.663, 6.11, 14.21], [2.402, 0.962, 18.704], [9.33, 2.033, 14.753]]}, "structure_after_r2SCAN": {"cell_angstrom": [10.5, 10.5, 29.0], "elements": "O Si O O O O O O O O O O O Si Si Si O O Si Si O O O O Si Si O Si Si O Si O Si O O O O Si O Si Si O O O Si O O O O O Si O O O O O O O Si O Si O Si O O Si Si Si Si O O O Hf O O Hf Hf O O O O O O O O O O O O Hf O O O Hf O Hf O O O O O O Hf O Hf O O Hf Hf Hf O O Hf O O O Hf Hf O O O O Hf O Hf Hf O Hf O Hf O Hf O O Hf Hf O O O Hf O O O Hf Ag O O Sn O O Sn O Ag Ag O O O Sn Sn Ag O O", "tags": "011001110001000011001101111100011001001110000010100101100001111000110011111211222221112122211112112122211122112122221122112121221122211222111212111111111111111111", "positions_angstrom": [[9.02, 7.674, 6.157], [6.871, 8.346, 13.393], [3.045, 7.801, 10.804], [6.569, 7.898, 8.766], [5.704, 0.952, 7.808], [2.23, 9.066, 12.931], [7.03, 6.902, 12.632], [2.686, 1.707, 9.855], [7.184, 9.766, 6.219], [5.627, 4.313, 5.591], [6.888, 3.154, 7.475], [0.304, 3.62, 12.356], [9.786, 10.264, 6.116], [10.114, 6.482, 6.495], [3.222, 9.884, 6.437], [6.782, 3.162, 5.847], [8.433, 7.993, 10.561], [0.331, 7.87, 15.209], [4.653, 4.762, 6.856], [9.652, 3.538, 6.131], [5.639, 6.154, 10.482], [0.016, -0.028, 14.2], [3.261, 10.345, 7.989], [5.839, 2.819, 9.826], [5.846, 5.862, 12.087], [1.923, 6.928, 10.015], [1.712, 9.899, 10.258], [9.838, 7.576, 11.213], [9.175, 4.836, 8.753], [6.327, 1.685, 5.356], [5.993, 0.391, 6.284], [7.2, 10.277, 10.046], [2.723, 9.276, 11.456], [0.166, 2.249, 5.99], [3.303, 5.57, 6.432], [10.217, 8.559, 12.398], [5.41, 5.811, 7.822], [2.508, 6.942, 6.849], [3.843, -0.01, 11.451], [5.762, 2.881, 11.441], [7.699, 8.866, 9.413], [2.224, 7.022, 8.441], [3.272, 8.268, 6.356], [9.987, 6.098, 8.087], [8.67, 9.215, 6.647], [1.891, 0.118, 5.815], [0.465, 7.623, 10.101], [4.352, 3.371, 7.693], [6.705, 1.664, 11.935], [10.084, 5.055, 5.684], [0.534, 0.724, 6.519], [9.87, 4.234, 10.066], [1.067, 7.062, 6.137], [1.861, 1.536, 12.426], [6.317, 4.267, 12.069], [8.748, 9.251, 8.269], [8.274, 3.358, 5.275], [9.363, 3.619, 7.714], [5.638, 2.512, 8.281], [4.231, 2.606, 11.862], [7.233, 0.187, 11.616], [9.862, 6.068, 11.857], [0.274, 4.798, 11.3], [4.597, 10.316, 5.716], [0.81, 0.624, 8.148], [6.348, 6.304, 9.022], [3.133, 1.486, 11.46], [9.484, 9.688, 13.258], [2.168, 0.381, 9.038], [7.698, 5.417, 9.017], [6.426, 9.517, 12.359], [1.665, 5.44, 10.688], [1.477, 4.849, 19.363], [4.949, 1.293, 18.652], [6.678, 8.986, 19.631], [1.534, 0.683, 22.934], [1.271, 9.857, 19.246], [3.421, 5.688, 16.172], [3.282, 7.082, 23.366], [3.282, 9.888, 23.307], [6.781, 9.89, 23.314], [6.784, 1.832, 23.365], [3.283, 4.639, 23.312], [4.3, 2.715, 16.644], [5.414, 7.167, 17.119], [2.958, 6.15, 18.702], [8.523, 4.686, 21.358], [3.288, 8.074, 15.424], [8.532, 7.407, 21.551], [8.532, 0.685, 22.937], [5.031, 9.934, 21.353], [5.684, 4.539, 17.909], [3.286, 8.881, 19.605], [0.538, 2.277, 13.939], [-0.268, 8.472, 19.598], [1.533, 5.933, 22.939], [7.048, 2.77, 19.674], [8.805, 0.192, 12.121], [8.522, 9.934, 21.353], [9.389, 9.618, 17.027], [6.781, 4.641, 23.32], [5.032, 4.685, 21.358], [5.034, 0.684, 22.938], [8.218, 7.52, 17.941], [7.166, 5.876, 17.198], [10.001, 0.503, 19.452], [3.283, 1.83, 23.364], [-0.216, 3.27, 21.839], [6.275, 2.578, 17.808], [8.767, 0.892, 16.216], [1.53, 4.681, 21.356], [8.175, 3.948, 17.59], [3.285, 8.519, 21.836], [1.534, 2.155, 21.547], [5.033, 7.406, 21.553], [1.53, 9.93, 21.351], [10.131, 7.572, 17.097], [8.958, 2.242, 19.18], [-0.219, 9.889, 23.304], [-0.216, 7.082, 23.364], [1.51, 8.59, 17.567], [6.881, 1.642, 15.999], [-0.216, 8.518, 21.835], [9.87, 2.153, 17.2], [6.783, 3.275, 21.842], [8.546, 9.467, 18.99], [6.784, 7.083, 23.367], [3.284, 3.27, 21.838], [-0.126, 3.521, 19.695], [5.001, 9.957, 19.296], [-0.215, 1.83, 23.364], [8.532, 5.936, 22.942], [5.035, 2.157, 21.553], [7.752, 0.786, 18.15], [3.418, 7.671, 17.474], [5.034, 5.934, 22.942], [8.533, 2.158, 21.55], [-0.218, 4.64, 23.31], [6.535, 5.538, 15.304], [-0.248, 4.214, 16.846], [4.25, 9.71, 17.332], [1.533, 7.404, 21.549], [1.65, 3.863, 17.545], [6.782, 8.524, 21.839], [7.624, 3.699, 14.617], [9.148, 5.897, 16.138], [0.217, 5.88, 18.084], [3.328, 1.041, 17.025], [5.814, 8.287, 14.568], [3.145, 3.67, 19.59], [4.798, 6.582, 15.05], [2.247, 0.61, 15.371], [10.444, 1.562, 10.903], [5.907, 10.191, 15.72], [4.605, 6.072, 13.073], [8.266, 8.943, 14.034], [0.656, 3.763, 15.104], [1.742, 9.198, 14.847], [3.674, 4.382, 17.692], [9.423, 5.987, 14.042], [2.052, 0.922, 18.442], [9.135, 2.015, 14.457]]}, "run_times": ["melt and quench of 2 cells with the learned potential PET-MAD, 64 runs (162 atoms): 2,588 to 4,811 s each on 4 vCPUs (AMD EPYC, Intel Xeon).", "r²SCAN relaxation, 127 runs (162 atoms): 123 to 1,212 s each on 16 vCPUs (AMD EPYC, Intel Xeon).", "HSE06 single point, 3 runs (162 atoms): 427 to 565 s each on 16 vCPUs (AMD EPYC)."]}